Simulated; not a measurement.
{"material": "amorphous SiO₂/largely crystalline HfO₂ with an oxide layer of 75% In and 25% V", "family": "dipole layers between amorphous silica and largely crystalline hafnia", "design": {"dopant": "In", "codopant": "V", "share": 25}, "added_cations_1e14_per_cm2": {"In": 5.44, "V": 1.81}, "method": "Learned potentials made this structure. NEP89 quenched the two films, and PET-MAD relaxed them, and then, with every mass set to 25 u, melted the middle of the stack at 5000 K, held it at 3200 K for 4.5 ps, cooled it to 1400 K in 9 ps and then to 100 K, and relaxed it. r²SCAN at 500 eV (PAW, Γ point, dipole correction) then relaxed it for up to 12 steps, towards 0.12 eV/Å. Atoms tagged 0 stayed where the potentials put them, and those tagged 2 moved as one body. The undoped stacks' and crystalline oxides' values were calculated beforehand in the DFT code, with the same PAW files. A threshold shift is the vacuum step of a blank, which is the same stack with a layer of HfO₂, less this stack's.", "check_against_measurements": "This method missed its check: for six elements, differences between mean shifts were 0.32 V off, where 0.25 was allowed and predicting no change gives 0.44. That supports a large change's direction, and not its size. The other quantities are unchecked. No measured shift was compared for In. No measured shift was compared for V.", "limits": "There is no silicon channel, gate metal or fixed charge, and the layer was put at the interface by hand. The potentials have no explicit long-range electrostatics. PET-MAD's energies favour large dipoles more than r²SCAN's do, so it probably exaggerates differences between layers. The slab's free faces can set its gap. The melt's height is fixed by an assumed volume for each oxide, which the added thickness mostly repeats.", "note": "This is one small glass. Its step scatters from glass to glass by 0.6 to 1.2 V, depending on the layer, so only the mean of many is a prediction. A state's shares are as the DFT code divides it among the atoms, and another division would give other shares.", "zero_of_the_shifts": "The blank only adds HfO₂ to HfO₂, which should shift nothing, yet its vacuum step lies 0.26 ± 0.05 V from that of the stack with no layer, for an unknown cause. So the zero of these shifts is unsure by about that much, and those from the blank were mostly more negative than the measured ones. This layer's mean shift is negative from the blank and positive from the stack with no layer, so the calculation doesn't show which way it moves a threshold.", "threshold_shift_of_all_cells_V": {"mean": -0.093, "standard_error": 0.066, "cells": 123, "mean_from_the_stack_with_no_layer": 0.174}, "r2SCAN": {"vacuum_step_hafnia_less_silica_eV": -0.742, "slab_gap_eV": 1.968, "highest_filled_state_shares": {"O": 0.96, "Si": 0.0, "Hf": 0.04, "V": 0.0, "In": 0.0}, "lowest_empty_state_shares": {"O": 0.27, "Si": 0.01, "Hf": 0.01, "V": 0.66, "In": 0.05}, "threshold_shift_V": -1.186, "largest_force_left_eV_per_angstrom": 0.066, "dopants": {"In": {"effective_coordination_number": 4.71, "oxygen_bond_angstrom": 2.134, "share_of_its_oxygens_on_Si": 0.25, "share_of_its_oxygens_on_Hf": 0.71}, "V": {"effective_coordination_number": 3.79, "oxygen_bond_angstrom": 1.713, "share_of_its_oxygens_on_Si": 0.25, "share_of_its_oxygens_on_Hf": 0.62}}, "Si_O_Si_bridges": 44, "oxygens_on_one_Si": 8, "O_O_bonds": 0}, "structure_from_the_learned_potentials": {"cell_angstrom": [10.5, 10.5, 29.0], "elements": "O O O O Si O O Si Si Si O O Si O O O O Si Si O O O O O Si Si O Si O O O O O Si Si Si O Si Si Si Si O O O O O O Si O O O O O O O O O O Si Si Si O O Si O O Si O O O Si O O O O O Hf O O Hf O O O O Hf O O O O O O O Hf O Hf O Hf O O Hf O O Hf Hf Hf Hf O Hf Hf O O Hf O O Hf O O O O O O Hf Hf O Hf O O O O O Hf Hf Hf O O Hf O Hf O O Hf O O O O V O O O O O O O O V In In O O O In In In In O O", "tags": "1011010000011000100100010110010101111111100011011001010111101110100100012111122221221221111122111222111211122112121221212111211212122222122112221111111111111111111111", "positions_angstrom": [[10.243, 10.371, 13.619], [8.428, 9.501, 7.344], [1.288, 2.422, 9.488], [6.95, 7.735, 14.857], [6.46, 1.243, 5.867], [6.094, 6.866, 11.255], [7.334, 5.438, 5.584], [0.918, 10.482, 6.382], [5.293, 10.36, 8.112], [8.407, 6.592, 6.043], [3.147, 2.494, 5.95], [9.659, 4.668, 12.416], [7.114, 8.093, 11.168], [2.041, 4.934, 5.921], [6.105, 4.55, 7.834], [6.341, 0.931, 7.46], [5.105, 10.42, 9.712], [0.314, 2.493, 8.194], [7.405, 8.448, 8.039], [1.542, 8.318, 9.786], [0.814, 1.424, 7.104], [8.409, 8.034, 5.212], [5.873, 8.886, 7.651], [4.546, 5.274, 9.961], [0.693, 5.272, 6.788], [5.245, 10.321, 11.299], [5.567, 1.368, 11.914], [3.574, 0.929, 5.996], [9.287, 2.164, 8.587], [5.485, 2.893, 9.779], [3.861, 0.274, 7.471], [3.964, 9.776, 12.065], [2.281, 0.068, 5.484], [0.278, 9.118, 9.047], [3.141, 8.396, 12.453], [0.739, 5.018, 12.135], [4.554, 5.178, 12.669], [0.774, 6.863, 9.464], [9.106, 1.26, 9.928], [8.277, 4.066, 13.011], [1.227, 0.003, 13.001], [7.872, 6.982, 7.535], [10.147, 10.115, 5.433], [5.003, 0.852, 5.197], [6.494, 9.456, 11.804], [9.893, 7.726, 9.117], [0.218, 3.897, 7.453], [6.514, 2.397, 10.926], [1.535, 0.924, 11.696], [9.927, 5.966, 6.017], [1.153, 6.205, 8.016], [3.507, 7.248, 11.383], [7.592, 0.254, 5.207], [2.185, 0.608, 14.199], [3.555, 4.084, 7.961], [7.534, 1.285, 10.301], [3.53, 7.856, 13.95], [7.248, 3.537, 11.795], [0.932, 2.269, 11.072], [6.264, 4.364, 6.202], [4.667, 6.078, 11.36], [9.921, 10.35, 9.706], [0.752, 5.842, 10.702], [4.898, 4.13, 8.875], [9.813, 2.063, 11.149], [6.743, 2.852, 5.753], [3.355, 4.049, 6.335], [1.441, 3.563, 11.857], [0.94, 9.397, 7.586], [4.732, 4.597, 5.647], [8.635, 9.6, 5.734], [7.46, 8.486, 9.654], [4.525, 9.511, 21.987], [8.61, 9.12, 16.824], [10.483, 0.887, 16.382], [6.331, 4.176, 17.253], [7.408, 2.787, 15.966], [7.294, 0.765, 23.747], [1.996, 9.509, 21.781], [0.754, 2.511, 23.369], [7.293, 7.767, 23.759], [3.082, 9.388, 18.223], [7.293, 4.26, 23.753], [4.85, 4.265, 23.795], [4.172, 0.889, 18.322], [4.85, 7.759, 23.798], [4.529, 2.513, 21.982], [8.53, 7.633, 20.045], [8.034, 2.001, 17.784], [8.102, 4.187, 20.033], [2.83, 5.967, 18.076], [3.397, 0.802, 16.469], [5.999, 2.512, 23.376], [9.772, 9.511, 21.99], [4.352, 4.302, 18.088], [5.263, 7.987, 16.866], [7.237, 2.476, 19.604], [4.852, 0.764, 23.798], [7.245, 6.02, 21.798], [5.997, 9.511, 23.379], [9.549, 7.562, 14.63], [1.318, 8.79, 15.865], [9.728, 0.925, 18.366], [0.748, 6.012, 23.372], [1.739, 2.748, 19.725], [1.666, 9.511, 19.688], [8.502, 0.964, 20.057], [3.411, 7.761, 22.267], [5.993, 6.012, 23.379], [3.265, 4.281, 20.052], [5.168, 9.877, 14.888], [8.658, 7.763, 22.28], [2.9, 2.766, 17.96], [7.243, 9.513, 21.794], [9.513, 7.702, 18.351], [4.528, 6.014, 21.979], [10.106, 4.265, 23.8], [1.168, 3.91, 15.902], [2.047, 7.765, 23.745], [0.769, 0.937, 19.697], [9.774, 6.015, 21.986], [1.636, 5.918, 19.754], [6.62, 9.536, 16.366], [8.328, 7.749, 12.199], [3.414, 4.263, 22.264], [5.293, 6.019, 18.926], [10.472, 9.531, 18.406], [2.0, 2.514, 21.781], [7.854, 6.658, 17.67], [2.047, 4.258, 23.738], [4.002, 7.524, 18.367], [3.416, 0.762, 22.264], [8.662, 4.264, 22.279], [10.107, 0.763, 23.798], [9.776, 2.515, 21.986], [0.752, 9.509, 23.371], [3.221, 0.765, 20.092], [8.664, 0.763, 22.276], [2.047, 0.76, 23.735], [4.314, 5.336, 16.043], [10.142, 9.588, 15.463], [1.998, 6.018, 21.785], [10.105, 7.76, 23.803], [7.249, 2.517, 21.792], [0.68, 7.669, 19.714], [8.172, 7.118, 13.851], [7.669, 5.417, 13.78], [5.601, 2.866, 15.105], [0.092, 5.855, 17.932], [8.986, 4.223, 16.384], [3.191, 7.732, 20.184], [0.124, 2.88, 18.147], [0.639, 4.303, 20.153], [8.322, 2.938, 14.128], [10.464, 4.289, 17.096], [1.765, 1.911, 15.96], [5.67, 1.162, 14.118], [1.509, 5.718, 13.335], [5.856, 10.439, 17.944], [5.305, 2.549, 18.978], [7.241, 6.02, 19.626], [3.351, 5.718, 14.256], [3.182, 9.479, 15.383], [6.294, 6.128, 16.377], [1.643, 8.98, 12.577], [7.344, 0.732, 15.453]]}, "structure_after_r2SCAN": {"cell_angstrom": [10.5, 10.5, 29.0], "elements": "O O O O Si O O Si Si Si O O Si O O O O Si Si O O O O O Si Si O Si O O O O O Si Si Si O Si Si Si Si O O O O O O Si O O O O O O O O O O Si Si Si O O Si O O Si O O O Si O O O O O Hf O O Hf O O O O Hf O O O O O O O Hf O Hf O Hf O O Hf O O Hf Hf Hf Hf O Hf Hf O O Hf O O Hf O O O O O O Hf Hf O Hf O O O O O Hf Hf Hf O O Hf O Hf O O Hf O O O O V O O O O O O O O V In In O O O In In In In O O", "tags": "1011010000011000100100010110010101111111100011011001010111101110100100012111122221221221111122111222111211122112121221212111211212122222122112221111111111111111111111", "positions_angstrom": [[10.374, 10.41, 13.468], [8.428, 9.501, 7.344], [1.29, 2.487, 9.479], [7.129, 7.819, 14.571], [6.46, 1.243, 5.867], [6.127, 6.852, 11.345], [7.334, 5.438, 5.584], [0.918, 10.482, 6.382], [5.293, 10.36, 8.112], [8.407, 6.592, 6.043], [3.147, 2.494, 5.95], [9.549, 4.833, 12.309], [7.141, 8.077, 11.159], [2.041, 4.934, 5.921], [6.105, 4.55, 7.834], [6.341, 0.931, 7.46], [5.15, 10.411, 9.709], [0.314, 2.493, 8.194], [7.405, 8.448, 8.039], [1.522, 8.323, 9.772], [0.814, 1.424, 7.104], [8.409, 8.034, 5.212], [5.873, 8.886, 7.651], [4.619, 5.305, 9.924], [0.693, 5.272, 6.788], [5.318, 10.32, 11.301], [5.558, 1.364, 11.901], [3.574, 0.929, 5.996], [9.287, 2.164, 8.587], [5.432, 2.868, 9.762], [3.861, 0.274, 7.471], [4.022, 9.727, 12.002], [2.281, 0.068, 5.484], [0.263, 9.126, 9.038], [3.192, 8.356, 12.359], [0.658, 5.062, 12.069], [4.468, 5.141, 12.609], [0.759, 6.882, 9.433], [9.089, 1.262, 9.925], [8.232, 4.084, 12.904], [1.366, -0.004, 12.862], [7.872, 6.982, 7.535], [10.147, 10.115, 5.433], [5.003, 0.852, 5.197], [6.577, 9.455, 11.789], [9.879, 7.735, 9.085], [0.218, 3.897, 7.453], [6.466, 2.39, 10.916], [1.632, 0.96, 11.587], [9.927, 5.966, 6.017], [1.153, 6.205, 8.016], [3.532, 7.233, 11.262], [7.592, 0.254, 5.207], [2.374, 0.564, 14.04], [3.555, 4.084, 7.961], [7.521, 1.305, 10.29], [3.556, 7.761, 13.832], [7.198, 3.598, 11.701], [0.928, 2.291, 11.05], [6.264, 4.364, 6.202], [4.685, 6.07, 11.338], [9.91, 10.353, 9.699], [0.732, 5.819, 10.622], [4.898, 4.13, 8.875], [9.822, 2.047, 11.142], [6.743, 2.852, 5.753], [3.355, 4.049, 6.335], [1.341, 3.583, 11.896], [0.94, 9.397, 7.586], [4.732, 4.597, 5.647], [8.635, 9.6, 5.734], [7.452, 8.455, 9.641], [4.598, 9.558, 21.629], [8.698, 9.217, 16.51], [10.737, 0.897, 16.127], [6.448, 4.209, 17.01], [7.448, 2.814, 15.657], [7.367, 0.812, 23.388], [2.069, 9.557, 21.422], [0.827, 2.559, 23.011], [7.366, 7.814, 23.4], [3.146, 9.437, 17.764], [7.366, 4.307, 23.394], [4.923, 4.313, 23.437], [4.351, 0.869, 18.025], [4.923, 7.807, 23.44], [4.602, 2.561, 21.624], [8.579, 7.692, 19.682], [8.173, 2.063, 17.468], [8.215, 4.238, 19.688], [2.916, 6.042, 17.764], [3.801, 0.954, 16.059], [6.072, 2.559, 23.017], [9.845, 9.558, 21.631], [4.436, 4.323, 17.77], [5.263, 7.929, 16.445], [7.355, 2.532, 19.261], [4.925, 0.811, 23.44], [7.318, 6.067, 21.439], [6.07, 9.558, 23.02], [9.693, 7.512, 14.488], [1.438, 8.679, 15.65], [9.825, 0.956, 18.042], [0.821, 6.059, 23.013], [1.812, 2.781, 19.383], [1.76, 9.538, 19.324], [8.599, 1.01, 19.718], [3.484, 7.809, 21.908], [6.066, 6.06, 23.02], [3.331, 4.306, 19.692], [5.23, 9.769, 14.584], [8.731, 7.811, 21.922], [2.984, 2.75, 17.623], [7.316, 9.56, 21.435], [9.574, 7.743, 18.011], [4.6, 6.061, 21.62], [10.179, 4.313, 23.442], [1.365, 3.988, 15.573], [2.12, 7.812, 23.386], [0.854, 0.965, 19.366], [9.847, 6.062, 21.627], [1.684, 5.967, 19.41], [6.692, 9.499, 16.07], [8.454, 7.7, 12.057], [3.486, 4.31, 21.905], [5.362, 6.038, 18.652], [10.572, 9.554, 18.036], [2.073, 2.562, 21.422], [7.885, 6.744, 17.285], [2.12, 4.306, 23.38], [4.134, 7.54, 18.07], [3.488, 0.809, 21.906], [8.734, 4.311, 21.92], [10.18, 0.81, 23.44], [9.849, 2.563, 21.628], [0.825, 9.557, 23.012], [3.306, 0.751, 19.731], [8.737, 0.81, 21.917], [2.12, 0.807, 23.376], [4.372, 5.257, 15.836], [10.323, 9.583, 15.273], [2.07, 6.066, 21.427], [10.178, 7.807, 23.444], [7.322, 2.565, 21.433], [0.727, 7.713, 19.392], [8.337, 7.055, 13.69], [7.62, 5.366, 13.823], [5.688, 3.066, 14.731], [0.167, 5.898, 17.592], [9.118, 4.242, 16.06], [3.246, 7.857, 19.82], [0.237, 2.936, 17.788], [0.717, 4.34, 19.797], [8.464, 2.884, 13.909], [10.596, 4.341, 16.742], [1.979, 1.971, 15.712], [5.189, 1.236, 14.231], [1.406, 5.808, 13.248], [5.919, 10.224, 17.762], [5.414, 2.522, 18.641], [7.335, 6.049, 19.253], [3.217, 5.655, 14.171], [3.342, 9.33, 15.343], [6.372, 6.074, 15.961], [1.702, 8.961, 12.447], [7.138, 0.822, 15.356]]}, "run_times": ["melt and quench of 2 cells with the learned potential PET-MAD, 64 runs (166 atoms): 2,128 to 5,548 s each on 4 vCPUs (AMD EPYC, Intel Xeon).", "r²SCAN relaxation, 127 runs (166 atoms): 118 to 1,987 s each on 16 vCPUs (AMD EPYC, Intel Xeon).", "HSE06 single point, 4 runs (166 atoms): 522 to 996 s each on 16 vCPUs (AMD EPYC, Intel Xeon)."]}